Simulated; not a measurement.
{"step": "Ta(NH)* → Ta* + NH*", "face": "ε-TaN(10-11)", "about": "Part of a network of reactions for the thermal atomic layer deposition of TaN on itself. The slab was cut from the crystal at rev-vdW-DF2's lattice (a = 5.210, c = 2.913 Å), and is 9.2 Å thick, with its lowest 58% of atoms held and N outermost. In rev-vdW-DF2 it had the lowest surface energy of 12 endings with the film's own formula, of 4 low-index faces that aren't polar, each in its smallest cell. In rev-vdW-DF2's tests of this slab with Cl, CO and an adatom, a finer k-mesh than the energies' moved an energy of adsorption by up to 0.02 eV (0.7%), a wider cell (where the site was the same) by 0.006 eV (0.3%), and more held layers by 0.03 eV (1.1%), where the percentages are of those energies' mean size. Vibrations are taken on a rigid slab, so by the reduced mass the stretch of a bond to one of its N, other than H's, can be a quarter or more too low. The film is taken to be this form of the crystal, though it may grow in another, or be amorphous.", "method": "Plane-wave PAW DFT in our DFT code. rev-vdW-DF2 made the structures and vibrations, from starts that learned potentials proposed, and r²SCAN+rVV10, optB88-vdW and RPBE are single points on those structures. optB88-vdW is close kin to rev-vdW-DF2, so their agreement shows little, and RPBE has no dispersion, so it binds large fragments too weakly. A star marks what is adsorbed. Each fragment is alone in its cell on a clean face, where a film that grows is crowded and rough. Energies are electronic, with no zero-point energy unless they say so. The slab is Ta48N48, with its lowest 56 atoms held, in a cell of 1.12 nm² by 25 Å, with a dipole correction. Its k-mesh is 2×2 shifted for structures and 3×3 shifted for energies, which are extrapolated from a Gaussian smearing of 0.2 eV. Each energy had a search for lower electronic states. rev-vdW-DF2's also tested for a magnet, and the other methods have spin only where it found one. Wavenumbers are with the slab held still, so by the reduced mass the stretch of a bond to one of its atoms is too low, by up to about half where that atom is much the lighter. Reactants and products are each at their lowest found, and apart, from runs that aren't among those timed here. Atoms count as bonded within 1.22 times the sum of their covalent radii plus 0.1 Å, and hollows of different stacking aren't told apart.", "search": "The learned potential PET-MAD began 18 scans and 40 guesses with the bonds half made, and refined the lowest, which it also tried at 24 other places. Another learned potential climbed from 32 copies of the lowest tops. A second search began from a low pose of Ta(NH)* that DFT had relaxed, and DFT also tried pulling that apart. DFT tried 1 of the lowest paths, and a lower one may exist. Moves between sites and conformers are taken to be faster than the step. One calculator jumped between all these structures, which is the likely cause of any warning on its trajectory's energy.", "known_errors": ["Against 15 barriers of small molecules on Ru, Rh, Ir and NiAl, derived from measurements (three are those of functionals that match molecular beams, one of them RPBE), the mean absolute error was 0.41 eV (46% of the mean size) in rev-vdW-DF2, 0.50 (55%) in r²SCAN+rVV10, 0.35 (39%) in optB88-vdW and 0.16 (18%) in RPBE. On average rev-vdW-DF2 put the 7 from the gas 0.56 eV (77%) too low, the 5 splittings on the surface 0.29 eV (31%) too low and the 3 recombinations 0.28 eV (22%) too high. In rev-vdW-DF2, 29 differences between them of over 0.2 eV (0.87 on average) were 58% off, and 86% had the right sign. So rev-vdW-DF2 missed our pass mark (0.2 eV and 25%, with differences under 50% off and 85% right in sign). RPBE met it. Trends between faces are barely tested. No measured case had a halogen, a precursor or a large ligand, or was on Mo or a silicide.", "In all 26 whole reactions that were checked against tabulated enthalpies (of metal halides, carbonyls and RuO₄), all four methods put the way from the gaseous precursor to the film too far uphill, by a mean 1.6 to 1.9 eV a molecule (47% to 57% of the mean size). Their spread doesn't show this error, and how it's shared among the steps is unknown.", "A random 162 steps were searched again on PET-MAD alone, about three times as hard and from another seed. In rev-vdW-DF2 its top was over 0.1 eV lower (about 14% of a typical barrier) in 24, and that much higher in 11. Only 10 of the lower ones were converged saddles that lead to the products, and those were at most 0.5 eV lower.", "As a test of the program alone, VASP made r²SCAN+rVV10 single points on the same structures for 1099 steps of smaller fragments without spin. Its barriers differed from our DFT code's by a mean 0.004 eV (0.6% of their mean size), and by at most 0.03."], "outcome": "The top is a saddle that was converged on DFT's forces, with a negative curvature along its mode. DFT relaxations from its two sides gave the structures before and after it. Those could stop at 0.05 eV/Å, so either may be a shelf and no true minimum. The Ta–N distance is already 2.94 Å in the minimum before this saddle, which is past what counts as a bond. DFT also followed that first stretch, and its top lies 0.01 eV lower in rev-vdW-DF2.", "top_above_the_reactants_eV": {"rev-vdW-DF2": 1.07, "r²SCAN+rVV10": 1.18, "optB88-vdW": 1.09, "RPBE": 1.17, "range": "0.11 eV, 10% of their mean size (0.11 eV without RPBE)"}, "reaction_energy_eV": {"rev-vdW-DF2": 0.52, "r²SCAN+rVV10": 0.59, "optB88-vdW": 0.56, "RPBE": 0.56, "range": "0.07 eV, 13% of their mean size (0.07 eV without RPBE)", "signs": "agree"}, "rates": {"about": "By transition-state theory, at kT/h over the highest in free energy of the top and the two sides, with no tunnelling, diffusion or count of equivalent paths. Where two fragments meet, a constant is per site, and is to be multiplied by both coverages. The adsorbate's atoms vibrate harmonically on a rigid slab, with imaginary modes and those under 50 cm⁻¹ raised to that, which understates the entropy of what is loosely bound.", "°C": [200, 300, 400], "forward": {"rev-vdW-DF2_zero_point_change_to_the_top_eV": -0.02, "rev-vdW-DF2_prefactor_over_the_top_at_300_°C_per_s": "5.1e+12", "log10_rate_constant_per_s": {"rev-vdW-DF2": [1.5, 3.5, 4.9], "r²SCAN+rVV10": [0.3, 2.5, 4.0], "optB88-vdW": [1.2, 3.2, 4.7], "RPBE": [0.4, 2.6, 4.1], "range": [1.2, 1.0, 0.9], "range_without_RPBE": [1.2, 1.0, 0.9]}}, "backward": {"rev-vdW-DF2_zero_point_change_to_the_top_eV": -0.02, "rev-vdW-DF2_prefactor_over_the_top_at_300_°C_per_s": "3.0e+12", "log10_rate_constant_per_s": {"rev-vdW-DF2": [6.8, 7.8, 8.5], "r²SCAN+rVV10": [6.4, 7.5, 8.2], "optB88-vdW": [6.9, 7.9, 8.6], "RPBE": [6.2, 7.3, 8.1], "range": [0.7, 0.6, 0.5], "range_without_RPBE": [0.5, 0.4, 0.4]}}}, "in_rev-vdW-DF2": {"apart": {"Ta(NH)*": "Ta to 1 N and 4 Ta; N to 2 Ta", "Ta*": "Ta to 2 N and 4 Ta", "NH*": "N to 3 Ta"}, "along_the_path": {"before": {"eV_against_the_top_on_the_structures_mesh": -0.02, "parting_Ta1–N2_Å": 2.94, "bonded": "Ta to 2 N and 4 Ta; N to 2 Ta"}, "top": {"eV_against_the_top_on_the_structures_mesh": 0.0, "parting_Ta1–N2_Å": 3.24, "bonded": "Ta to 2 N and 4 Ta; N to 3 Ta"}, "after": {"eV_against_the_top_on_the_structures_mesh": -0.08, "parting_Ta1–N2_Å": 3.67, "bonded": "Ta to 2 N and 4 Ta; N to 3 Ta"}}, "at_the_top": {"bonds_to_the_slab_Å": {"Ta1–N(s)": [2.0, 2.0], "Ta1–Ta(s)": [2.77, 2.88, 2.93, 3.49], "N2–Ta(s)": [2.04, 2.2, 2.7]}, "own_bonds_Å": {"N2–H3": 1.03}, "bader_charge_e": -0.24, "bader_charges_e": {"Ta1": 0.83, "N2": -1.4, "H3": 0.33}, "work_function_eV": {"clean": 4.28, "with_it": 3.79}, "d_band_centre_of_the_bonded_atoms_when_clean_eV": 0.92, "largest_move_of_a_slab_atom_Å": 0.23, "wavenumbers_cm-1": "85 105 143 175 379 565 654 755 3324", "structure_Å": "Ta1 0.00 0.00 0.94; N2 -2.98 1.19 0.48; H3 -2.75 1.01 1.46; Ta(s) -1.88 0.32 -1.22; Ta(s) 0.19 -2.31 -0.85; Ta(s) 0.14 3.00 -0.85; N(s) 0.19 0.93 -0.83; Ta(s) 2.35 0.27 -0.49; N(s) -1.34 -1.29 0.23; Ta(s) -5.19 0.32 -0.82; Ta(s) -3.10 2.97 -0.51"}}, "doubts": ["Some of these results are doubtful; see the notes after them."], "notes_on_the_results": {"doubts": ["On a rigid slab the saddle has no imaginary mode, so its lowest one is left out of the rates."]}, "run_times": ["a search for a fragment's poses with the learned potential PET-MAD (99 atoms): 180 s on 16 vCPUs (Intel Xeon).", "a search for a step's saddles with the learned potential PET-MAD, 2 runs (99 atoms): 502 to 637 s each on 16 vCPUs (AMD EPYC).", "rev-vdW-DF2 search for a saddle and its ends in our DFT code, with the learned potential PET-MAD choosing the steps, 5 runs (99 atoms): 604 to 2,015 s each on 16 vCPUs (AMD EPYC, Intel Xeon).", "rev-vdW-DF2 relaxation of a slab in our DFT code (96 atoms): 72 s on 16 vCPUs (AMD EPYC).", "rev-vdW-DF2 single point on a slab in our DFT code, with a search for lower electronic states, 3 runs (96 to 99 atoms): 51 to 1,059 s each on 16 vCPUs (Intel Xeon).", "r²SCAN+rVV10 single point on a slab in our DFT code, with a search for lower electronic states, 2 runs (96 to 99 atoms): 493 to 514 s each on 16 vCPUs (Intel Xeon).", "optB88-vdW single point on a slab in our DFT code, with a search for lower electronic states, 2 runs (96 to 99 atoms): 78 to 125 s each on 16 vCPUs (AMD EPYC).", "RPBE single point on a slab in our DFT code, with a search for lower electronic states, 2 runs (96 to 99 atoms): 89 to 153 s each on 16 vCPUs (AMD EPYC, Intel Xeon).", "searches for saddles and their ends with a learned potential, and not DFT (99 atoms): 16 s on one shared H100.", "rev-vdW-DF2 force constants of an adsorbate by finite differences in our DFT code (99 atoms): 891 s on 16 vCPUs (Intel Xeon)."]}